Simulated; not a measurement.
{"formula": "Li2TaVSe4", "space_group": "P-6m2", "property": "electric field gradients and quadrupole couplings", "method": {"name": "r²SCAN", "program": "dft", "known_error": "In our tests on 74 crystals, none a known magnet or with a U, 83 quadrupole couplings lay typically 10% from the measured ones, but small ones can be far off, and in four salts with nearly degenerate d orbitals Fe's Mössbauer splittings were mostly 1.6 to 3 times too large."}, "notes": ["The gradients are for atoms at rest. Vzz is the tensor's principal value of largest size. A coupling is the size of eQVzz/h, for the isotope's tabulated quadrupole moment Q (Stone, IAEA, INDC(NDS)-0833, 2021). A site's number counts its element's sites in the structure's order.", "Spin–orbit coupling is left out, which can move the gradients at and beside Ta. In our tests it moved some heavy elements' by next to nothing, and Bi's in Bi₂Se₃ by over half.", "The gradients are those of the magnetic state, whose order, uneven filling of the orbitals or slight distortion can give a site a gradient or an asymmetry that the structure's symmetry forbids. Where it makes a site's atoms differ, the largest is given. An NQR line leaves out the hyperfine field of that order, which would split it.", "The remaining notes are on the crystal's structure and ground state.", "Without a U, r²SCAN can turn an insulating sulfide or selenide with moments into a metal, as r²SCAN did GaV₄S₈ in our tests, though most such metals had no gap in HSE06 either.", "r²SCAN can give a metal moments that are too large, or that the real one lacks, and can choose the wrong order."], "caution": "Some of these results are doubtful; see the notes after them.", "values": {"sites": {"Li": {"Vzz_1e21_V_per_m2": -0.04}, "Ta": {"Vzz_1e21_V_per_m2": -7.78, "asymmetry": 0.01, "isotope": "181Ta", "quadrupole_coupling_size_MHz": 596, "highest_NQR_line_MHz": 128}, "V": {"Vzz_1e21_V_per_m2": 3.14, "asymmetry": 0.61, "Vzz_axis": "at right angles to c", "isotope": "51V", "quadrupole_coupling_size_MHz": 3.95, "highest_NQR_line_MHz": 0.815}, "Se1": {"Vzz_1e21_V_per_m2": -3.15, "asymmetry": 0.0}, "Se2": {"Vzz_1e21_V_per_m2": -3.99, "asymmetry": 0.37}}}, "structure": {"cell": {"a": 3.514, "c": 13.431}, "sites": [["Li", "2g", 0, 0, 0.254], ["Ta", "1a", 0, 0, 0], ["V", "1b", 0, 0, 0.5], ["Se", "2h", "1/3", "2/3", 0.1229], ["Se", "2i", "2/3", "1/3", 0.3834]], "relaxed_in": "r²SCAN", "starting_structure": "a calculated one from the Open Quantum Materials Database"}, "ground_state": {"method": "r²SCAN", "program": "dft", "energy_above_hull_meV_per_atom": 45, "magnetic_order": "antiferromagnetic"}, "notes_on_the_results": {"notes": ["By Löwdin's projections, V's d orbitals hold 3.80 electrons, and dxy + dx²−y² − (dxz + dyz)/2 − dz² is +0.11, with z along the axis of Vzz. These counts move charge from anions to cations, so they compare only between sites with like neighbours, and to about 0.03 electron. A positive imbalance makes Vzz more positive, but uneven p orbitals, which aren't counted, often outweigh it.", "At Li, Ta, Se1 and Se2, a coarser mesh of k-points may change the gradient by up to a quarter, or by 0.04 × 10²¹ V/m² where it is small.", "At Li the asymmetry comes out as 0.09, and 7Li's coupling and highest NQR line as 0.035 and 0.018 MHz. Only Vzz is given as a value, and it shows only that the gradient is near zero, since in a metal so small a one may be mostly the k-mesh's noise.", "The remaining notes are on the crystal's structure and ground state.", "In its magnetic order, a distortion shifts atoms by up to 0.02 Å, which is averaged out in the structure that is given."]}, "run_times": {"this_property": ["r²SCAN single point with electric field gradients, 2 runs (32 atoms, spin-polarised): 1.8 min (180 k-points) and 2.3 min (100 k-points) on 16 vCPUs (Intel Xeon).", "r²SCAN single point (32 atoms, 192 k-points, spin-polarised): 2.9 min on 16 vCPUs (Intel Xeon).", "Together these used 1.9 vCPU-hours."]}}